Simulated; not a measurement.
{"material": "amorphous As₂₂Ga₂₀Se₃₆S₂₂", "nominal_atomic_percent": {"As": 22.0, "Ga": 20.0, "S": 22.0, "Se": 36.0}, "how_its_cells_were_made": "A learned potential (a NEP) cooled 6 melts of about 100 atoms (starting temperature 1200 K) at 0.7 K/ps, under 0.3 GPa, and another, PET-MAD, annealed them. VASP, in r²SCAN+rVV10 without spin, then relaxed each glass's atoms and volume at 0 K. The melts were cooled under a load, which was chosen to bring six trial glasses near their measured densities. So fast a quench leaves more disorder than a real glass has, and the composition may really crystallise or unmix.", "cell": "Number 6 of 6. One cell's values scatter about the glass's.", "atoms_in_the_cell": {"As": 22, "Ga": 20, "S": 22, "Se": 36}, "structure": {"method": "A learned potential's quench, last relaxed in r²SCAN+rVV10 by our DFT code.", "cubic_cell_side_angstrom": 13.801, "positions_angstrom": {"As": [[11.28, 0.7, 3.67], [9.71, 4.27, 7.18], [11.28, 11.47, 1.45], [2.25, 0.47, 7.18], [12.87, 12.02, 9.37], [5.39, 12.08, 3.91], [1.52, 0.96, 0.97], [10.42, 7.37, 7.9], [7.39, 5.6, 7.6], [10.13, 3.48, 10.84], [9.3, 11.91, 10.53], [6.76, 5.92, 12.64], [12.14, 8.33, 12.53], [3.31, 6.56, 11.33], [4.04, 2.18, 3.73], [7.99, 7.93, 8.06], [3.37, 4.05, 6.85], [12.8, 0.71, 6.87], [0.78, 6.86, 2.4], [0.59, 1.61, 8.67], [9.31, 10.22, 2.41], [1.23, 7.94, 4.56]], "Ga": [[5.03, 11.71, 7.96], [5.25, 3.56, 10.16], [12.8, 5.71, 5.42], [3.46, 8.16, 7.98], [6.9, 3.66, 1.68], [13.44, 8.4, 7.35], [0.76, 11.23, 13.66], [8.44, 7.4, 0.97], [6.99, 2.83, 5.08], [12.68, 5.35, 9.42], [3.9, 12.75, 1.0], [6.33, 9.68, 10.72], [13.33, 3.49, 2.4], [10.38, 2.65, 0.71], [3.22, 9.23, 2.39], [5.56, 9.05, 5.46], [5.45, 13.45, 10.17], [7.82, 1.3, 12.13], [7.07, 11.61, 13.61], [13.29, 4.46, 12.72]], "S": [[13.79, 6.04, 7.51], [8.6, 9.78, 10.75], [10.23, 0.62, 1.67], [8.27, 3.06, 13.58], [2.95, 0.28, 13.22], [11.38, 3.44, 8.83], [5.28, 9.52, 8.71], [5.64, 1.51, 11.51], [8.33, 9.75, 0.37], [0.89, 3.46, 0.52], [4.33, 7.3, 6.08], [3.49, 12.71, 9.31], [0.66, 4.97, 3.84], [8.88, 6.58, 12.74], [4.38, 11.04, 5.9], [3.69, 6.24, 9.2], [8.26, 3.53, 3.41], [12.12, 6.29, 13.48], [0.54, 4.76, 10.77], [2.95, 7.01, 1.85], [13.42, 1.46, 3.35], [0.59, 12.97, 6.34]], "Se": [[3.2, 12.96, 3.31], [10.04, 7.93, 2.6], [5.41, 7.96, 12.27], [7.25, 4.96, 9.89], [8.88, 12.99, 12.81], [3.08, 10.53, 0.34], [1.76, 2.61, 5.85], [6.39, 6.11, 1.32], [10.95, 4.22, 5.15], [0.98, 10.66, 11.32], [11.2, 4.44, 2.05], [5.59, 0.87, 5.07], [12.94, 9.69, 0.99], [5.4, 11.55, 11.89], [4.5, 2.44, 8.2], [13.52, 13.35, 0.4], [5.54, 9.59, 3.03], [11.8, 12.09, 3.73], [11.8, 2.52, 12.45], [11.53, 11.38, 11.3], [1.62, 10.14, 3.88], [6.24, 13.09, 1.44], [0.07, 0.15, 10.45], [10.89, 6.75, 10.18], [8.43, 2.31, 6.95], [11.41, 9.52, 7.95], [11.21, 13.22, 8.03], [6.99, 12.98, 8.42], [1.57, 9.6, 7.91], [3.92, 4.39, 12.02], [9.19, 1.44, 10.19], [4.81, 2.64, 1.49], [0.58, 8.37, 11.73], [7.93, 8.77, 5.82], [4.93, 4.26, 4.83], [12.63, 8.12, 4.95]]}}, "density": {"method": "The volume that VASP's r²SCAN+rVV10 gave after the learned potential's quench.", "known_error": "It was about 4% under the measured density in 32 chalcogenide glasses and films.", "g_per_cm3": 4.16}, "thermal_conductivity": {"method": "Calculated by the harmonic theory of Allen and Feldman, in r²SCAN+rVV10 without spin, by our plane-wave PAW DFT code. That relaxed the cell's atoms again at its volume, to 0.003 eV/Å, and found its force constants by perturbation theory, at 420 eV and Γ. They were interpolated to 4×4×4 wavevectors. The long-ranged forces of the Born charges are left out in this cell, where the filled and empty levels at that k-point, which may be a defect's, lie within 0.5 eV, and the levels there are smeared by 0.05 eV. A mode's diffusivity sums its couplings to the others by the heat flux, and we gave that sum's delta function a Gaussian's standard deviation of 0.48 meV, which is four spacings of the lower half of the modes. The modes have Bose–Einstein statistics, and the structure is frozen at every temperature. Anharmonicity, the long free paths of sound waves, any electrons' heat and a film's interfaces are left out.", "known_error": "It usually reads low, and it failed its check on changes. For about 35 chalcogenide glasses and films at room temperature, it gave a median of about 0.75 of the measured value, and 0.6 to 1.15 for eight in ten. Most bulk selenides read about 0.7, as did Ge₂Sb₂Te₅, the best-measured film, while one laboratory's films and two Te-rich glasses mostly read high. It followed the changes among bulk Ge–Ga–Se glasses, but among like tellurides it did worse than assuming none. Other temperatures are unchecked, and many such glasses soften or crystallise below 600 K.", "at_300_k_w_per_m_k": 0.203, "along_x_y_and_z_at_300_k_w_per_m_k": [0.199, 0.207, 0.204], "by_temperature_w_per_m_k": {"100 K": 0.176, "150 K": 0.191, "200 K": 0.198, "250 K": 0.201, "300 K": 0.203, "400 K": 0.205, "500 K": 0.206, "600 K": 0.207}}, "run_times": ["r²SCAN+rVV10 relaxation, perturbation theory and Allen–Feldman sums in our DFT code (100 atoms): 2,791 s on 16 vCPUs (AMD EPYC)."]}